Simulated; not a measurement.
{"formula": "Ca2Ni2Ga3", "space_group": "C2/m", "property": "orbital make-up of the electronic states", "method": {"name": "r²SCAN, with Löwdin's projections of the states", "program": "our DFT code", "known_error": "In our tests on 61 crystals, our DFT code and VASP agreed within 0.05 eV on a centre and 1 point on a share nine times in ten, but another choice of orbitals often changes a share by 10 to 60% of itself, and typically moves a centre by 0.1 eV, or by 0.3 for an early metal's d and 0.7 for a metal's p."}, "notes": ["Our DFT code projects the states on free atoms' orbitals, made orthogonal by Löwdin's method, and our own script averages over energy, so counts and shares are approximate.", "A shell's centre is the mean energy of the middle 80% of its filled states, over all its element's atoms, and its marks are the means around their 10% and 90% points. Its count includes its share of the bonds, so a formally empty shell has one too.", "Energies are from the Fermi level, and states are counted down to −12 eV, or −17 for Ga 4s and Ga 4p. A shell may have gaps between its marks, so its centre is a mean and needn't be a level. Weight in a distant band can pull a mark far out, and the centre too.", "Densities of states are of both spins, and are converged to about 5%, except beside narrow peaks and in dips. Those at the Fermi level are averaged over about 0.1 eV, so beside a steep edge they take in its tail.", "The rest of the states lies in shells that aren't named, such as most elements' outer s, or in no orbital, as between the atoms. Most metals' empty p shells aren't projected on, so their neighbours' counts and shares take in part of that weight.", "The empty d shell of Ca is projected on for the shares, and not for the counts.", "The d shell of Ca is wide enough to take in part of the neighbours' states, so its weight at the Fermi level can be too high."], "structure": {"cell": {"a": 10.37, "b": 3.977, "c": 7.11, "beta": 119.64}, "sites": [["Ca", "4i", 0.3606, 0, 0.2344], ["Ni", "4i", 0.3797, 0, 0.8017], ["Ga", "2a", 0, 0, 0], ["Ga", "4i", 0.1525, 0, 0.4425]], "relaxed_in": "r²SCAN", "starting_structure": "a calculated one from the Alexandria database"}, "values": {"filled_shells": {"Ni 3d": {"electrons_per_atom": 8.9, "centre_eV": -1.9, "lower_mark_eV": -3.0, "upper_mark_eV": -1.0}, "Ga 4s": {"electrons_per_atom": 1.3, "centre_eV": -6.57, "lower_mark_eV": -9.3, "upper_mark_eV": -2.2}, "Ga 4p": {"electrons_per_atom": 2.7, "centre_eV": -2.93, "lower_mark_eV": -6.9, "upper_mark_eV": -0.5}}, "states_at_the_fermi_level_per_eV_per_atom": 0.37, "mean_states_per_eV_per_atom_in_ranges_from_the_fermi_level": {"−1.5 to 0 eV": 0.7, "−0.3 to 0 eV": 0.45, "0 to 0.3 eV": 0.35, "0 to 1.5 eV": 0.43}, "shares_at_the_fermi_level_percent": {"Ga 4p": 35, "Ni 3d": 29, "Ca 3d": 21, "Ga 4s": 4, "the rest": 11}, "states_at_the_fermi_level_per_eV_per_atom_of_its_element": {"Ca 3d": 0.27, "Ni 3d": 0.38, "Ga 4s": 0.031, "Ga 4p": 0.31}}, "ground_state": {"method": "r²SCAN", "program": "our DFT code", "energy_above_hull_meV_per_atom": 33, "magnetic_order": "none"}, "notes_on_the_results": {"notes": ["Within 1.5 eV of the Fermi level the density of states, per eV and atom and averaged over about 0.1 eV, is highest (1.58) at the lower end of that range. Within 1.5 eV of the Fermi level it is lowest (0.34) at +0.10 eV."]}, "run_times": {"this_property": ["Our DFT code, r²SCAN single point with density of states, 2 runs (7 atoms, 10×10×10 k-mesh, 19×19×19 k-mesh for the density of states): 62 to 70 s each on 16 vCPUs (AMD EPYC).", "Of these, the runs added for the analysis of the shells (methods run: r²SCAN) used 17 vCPU-minutes.", "Of these, the runs added for the analysis of the Fermi level (methods run: r²SCAN) used 19 vCPU-minutes.", "A calculation may also rest on runs that weren't added for it."]}}